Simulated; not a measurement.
{"formula": "Sc3MoO7", "space_group": "C222_1", "property": "vacancy", "of": {"defect": "Mo vacancy", "charge": 0}, "method": {"name": "r²SCAN+U (U = 2.7 eV on Mo) supercell, relaxed in a fixed cell", "program": "dft", "known_error": ""}, "notes": ["It is in a ferromagnetic supercell of 88 atoms that repeats every 10.0 Å.", "With a U, the energy of elemental Mo has a shift that is fitted to measured formation enthalpies.", "In the compound the chemical potential of Mo is at most its element's, and wherever it is lower, the vacancy costs less by as much.", "Only the neutral defect was calculated, though in a crystal with a gap a charged one may cost less.", "The remaining notes are on the crystal's structure and ground state.", "The gap in r²SCAN+U may be too narrow, but a U on Mo or W can also open a gap in a crystal that is really a metal.", "r²SCAN+U can choose the wrong magnetic order, or give one to a crystal that really has none.", "A U can give moments to a compound with one d electron that really has none, as it does the metal SrVO₃, and VO₂, whose ions really pair."], "caution": "Some of these results are doubtful; see the notes after them.", "values": {"formation_energy_with_its_atom_put_in_its_element_eV": 4.89, "element_as": "Mo's fitted energy", "change_of_net_moment_muB": null}, "structure": {"cell": {"a": 7.177, "b": 9.969, "c": 7.013}, "sites": [["Sc", "4a", 0.0437, 0, 0], ["Sc", "8c", 0.2298, 0.2653, 0.7571], ["Mo", "4a", 0.5055, 0, 0], ["O", "4b", 0, 0.1299, 0.25], ["O", "4b", 0, 0.5872, 0.25], ["O", "4b", 0, 0.8596, 0.25], ["O", "8c", 0.188, 0.3685, 0.0436], ["O", "8c", 0.2114, 0.3763, 0.4702]], "relaxed_in": "r²SCAN+U (U = 2.7 eV on Mo)", "starting_structure": "a calculated one from the Alexandria database"}, "ground_state": {"method": "r²SCAN+U", "program": "dft", "energy_above_hull_meV_per_atom": 78, "magnetic_order": "ferromagnetic", "kind_of_order_is_decided_in_this_method": false}, "notes_on_the_results": {"notes": ["Those differ slightly, which adds to the error of any difference between the runs, and can by itself fail a check.", "Another defect let the crystal relax to a form that is 12 meV per atom lower, so the crystal is unstable at 0 K.", "Relaxing moves the nearest atoms: 6 O by between 0.24 Å inwards and 0.43 Å outwards. The distances that shorten by 0.4 Å or more, to under 3.6 Å, are 2 O–Sc from 2.89 to 2.04 Å, 2 Mo–O from 3.73 to 3.32 Å, 2 O–O from 3.96 to 3.27 Å and 1 O–O from 3.91 to 3.44 Å.", "It changes the crystal's net moment by −6.00 μB. The supercell loses most of its net moment, so a lone defect's effect on the moment may be very different. The crystal's gap in r²SCAN+U is 1.07 eV, and the vacancy leaves no level deep in it, and no free electrons or holes.", "If Mo's charge in the crystal is +5, as was assumed, its vacancy leaves five holes. A U can hold them on single atoms, so relaxations were started with them on chosen atoms, and with none chosen. In the lowest, they go mainly to 2 Mo at 3.5 Å and 3 Mo at 7.0 Å from the empty site. The moment within those atoms' spheres is 0.0 μB, against 0.5 in the crystal. Of the three starts, two ended in that state. The start on 1 Mo at 3.5 Å, 2 Mo at 6.1 Å and 2 Mo at 7.0 Å didn't finish, and might be lower. No start put a lone hole on a single anion. Other placements may be lower.", "The vacancy is set against the supercell relaxed without it, which lies 0.08 eV under the undistorted crystal. A learned potential (PET-OMat) finds the crystal itself ready to distort, as DFT does, so DFT started from the undistorted crystal. There was no general search for other minima, and one may be lower. Five further starting structures for DFT had a new bond or two between the vacancy's anions, or one anion moved into the empty site. Those gave no clearly lower form. Also relaxed: the same site from a starting structure with bonded anions, 1.19 eV higher (its largest move is O's 1.66 Å and its shortest new contact is O–O at 1.45 Å); the same site from a starting structure with an anion in the empty site, 1.85 eV higher (its largest move is O's 1.10 Å and its shortest new contact is O–O at 1.31 Å); the same site from a starting structure with bonded anions, 2.16 eV higher, or less, since a start of its electrons didn't finish (its largest move is O's 1.17 Å and its shortest new contact is O–O at 1.35 Å); the same site from a starting structure with an anion in the empty site, 2.90 eV higher; the same site from a starting structure with bonded anions, 5.26 eV higher, or less, since a start of its electrons didn't finish.", "The remaining notes are on the crystal's structure and ground state.", "The magnetic order is undecided, since the lowest states are too close to rank with confidence.", "The gap depends on the order: in r²SCAN+U and on the same k-points, another state, with opposed spins and no net moment, has a gap that is 0.27 eV wider."]}, "run_times": {"this_property": ["The learned potential PET-OMat, relaxations of a supercell with a vacancy (87 atoms, 1 defect position): 94 s on 16 vCPUs (AMD EPYC).", "r²SCAN+U relaxation in a fixed cell, 6 runs (9 k-points, spin-polarised): from 14 s (87 atoms, 11 steps) to 29 s (87 atoms, 23 steps) on one H100 GPU, summing to 2.1 min.", "r²SCAN+U relaxation in a fixed cell, 11 runs (87 atoms, 9 k-points, spin-polarised): from 4.2 min (14 steps) to 13 min (20 steps) on 16 vCPUs, summing to 85 min.", "r²SCAN+U relaxation in a fixed cell, with its SCF unconverged, 2 runs (87 atoms, 9 k-points, spin-polarised): 8.4 min (1 step) and 9.7 min on 16 vCPUs (AMD EPYC).", "r²SCAN+U relaxation in a fixed cell, with its SCF unconverged (87 atoms, 9 k-points, spin-polarised): 34 s on one H100 GPU.", "r²SCAN+U single point, 4 runs (spin-polarised): from 13 s (22 atoms, 36 k-points) to 5.9 min (88 atoms, 16 k-points) on 4 vCPUs, summing to 11 min.", "r²SCAN+U single point (87 atoms, 16 k-points, spin-polarised): 6 s on one H100 GPU.", "r²SCAN+U relaxation in a fixed cell (87 atoms, 9 k-points, spin-polarised, 21 steps): 44 min on 16 vCPUs (AMD EPYC).", "Together these used 40 vCPU-hours and 2.8 min of an H100.", "Its runs, timed or not, include those on the perfect crystal, but not any shared ones behind its element's energy."]}}